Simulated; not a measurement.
{"material": "amorphous SiO₂/largely crystalline HfO₂ with an oxide layer of 50% Mg and 50% Sc, at 10.9×10¹⁴ cations/cm²", "family": "thinner and thicker dipole layers between amorphous silica and largely crystalline hafnia", "design": {"dopant": "Sc", "codopant": "Mg", "share": 50, "cations": 12}, "added_cations_1e14_per_cm2": {"Mg": 5.44, "Sc": 5.44}, "method": "Learned potentials made this structure. NEP89 quenched the two films, and PET-MAD relaxed them, and then, with every mass set to 25 u, melted the middle of the stack at 5000 K, held it at 3200 K for 4.5 ps, cooled it to 1400 K in 9 ps and then to 100 K, and relaxed it. r²SCAN at 500 eV (PAW, Γ point, dipole correction) then relaxed it for up to 12 steps, towards 0.12 eV/Å. Atoms tagged 0 stayed where the potentials put them, and those tagged 2 moved as one body. The undoped stacks' and crystalline oxides' values were calculated beforehand in the DFT code, with the same PAW files. A threshold shift is the vacuum step of a blank, which is the same stack with a layer of HfO₂, less this stack's. The blank's layer has as many cations as this one. What HSE06 adds to the blank is taken from a blank with eight. No cell was tested for whether bonds still join the silica to the hafnia.", "check_against_measurements": "At this dose the method failed its check. With La, Al and Y, mean shifts from the blank were 0.37 V off, where predicting no shift gives 0.29, though the three came out in the measured order. From the stack with no layer, which wasn't the check's zero, they were 0.20 V off. The measured values were interpolated or scaled from other doses, and the other elements and quantities are unchecked at this one. Measured with Mg alone, in other stacks: −0.2 V (Ritzenthaler et al., ICICDT 2015) and −0.5 V (Sato et al., VLSI Symposium 2008), both at unknown doses. Measured with Sc alone, in other stacks: −0.05 V for a whole film of its oxide, with fixed charge taken out (Adachi et al., ECS Transactions 11(4), 157, 2007).", "limits": "There is no silicon channel, gate metal or fixed charge, and the layer was put at the interface by hand. The potentials have no explicit long-range electrostatics. PET-MAD's energies favour large dipoles more than r²SCAN's do, so it probably exaggerates differences between layers. The slab's free faces can set its gap. The melt's height is fixed by an assumed volume for each oxide, which the added thickness mostly repeats.", "note": "This is one small glass. Its step scatters from glass to glass by 0.6 to 1.2 V, depending on the layer, so only the mean of many is a prediction. A state's shares are as the DFT code divides it among the atoms, and another division would give other shares.", "zero_of_the_shifts": "The blank only adds HfO₂ to HfO₂, which should shift nothing, yet its vacuum step lies 0.41 ± 0.05 V from that of the stack with no layer, for an unknown cause. So the zero of these shifts is unsure by about that much, and those from the blank were mostly more negative than the measured ones.", "threshold_shift_of_all_cells_V": {"mean": -0.558, "standard_error": 0.078, "cells": 127, "mean_from_the_stack_with_no_layer": -0.146}, "r2SCAN": {"vacuum_step_hafnia_less_silica_eV": -1.475, "slab_gap_eV": 4.118, "highest_filled_state_shares": {"Si": 0.01, "O": 0.94, "Hf": 0.01, "Sc": 0.04, "Mg": 0.01}, "lowest_empty_state_shares": {"Si": 0.0, "O": 0.39, "Hf": 0.6, "Sc": 0.01, "Mg": 0.0}, "threshold_shift_V": -1.107, "largest_force_left_eV_per_angstrom": 0.104, "dopants": {"Mg": {"effective_coordination_number": 4.46, "oxygen_bond_angstrom": 2.028, "share_of_its_oxygens_on_Si": 0.4, "share_of_its_oxygens_on_Hf": 0.56}, "Sc": {"effective_coordination_number": 4.86, "oxygen_bond_angstrom": 2.065, "share_of_its_oxygens_on_Si": 0.46, "share_of_its_oxygens_on_Hf": 0.54}}, "Si_O_Si_bridges": 39, "oxygens_on_one_Si": 19, "O_O_bonds": 0}, "structure_from_the_learned_potentials": {"cell_angstrom": [10.5, 10.5, 29.0], "elements": "Si O O O O O Si O O O O O Si Si O Si O O O Si O O O Si O Si Si Si O O Si Si O Si Si Si O O O Si Si O Si O O Si O O O O O Si O Si O O O O Si O Si O Si O O O O O O O O O O O O O O O Hf Hf O O O O O Hf Hf Hf Hf O O O O O O O Hf O Hf Hf O Hf O Hf Hf O O O O O Hf O O O O O O Hf O O O Hf O O Hf Hf O Hf O O Hf O Hf Hf O Hf O O O O O O Hf Hf Sc O Mg Sc O Mg O O O O Sc O Sc Mg O O O Mg Mg O Sc Sc O O O Mg O", "tags": "110111110011111110000100100001110110001000001000001010101010001011100111111222121221212111212211212222212221112112122112121111122212212211122211111111111111111111111111111", "positions_angstrom": [[9.642, 2.628, 11.469], [0.8, 8.644, 19.83], [5.498, 1.942, 7.662], [6.032, 7.629, 11.824], [4.94, 9.984, 11.271], [2.862, 6.474, 10.528], [1.967, 6.296, 9.2], [3.566, 3.541, 14.339], [8.62, 5.064, 6.563], [3.021, 6.167, 7.869], [3.564, 4.12, 11.127], [9.292, 4.086, 10.869], [6.143, 8.984, 10.883], [6.614, 2.592, 12.568], [4.183, 6.12, 12.851], [10.04, 4.255, 15.375], [9.811, 6.589, 11.198], [2.45, 4.68, 5.66], [6.457, 4.384, 7.891], [3.416, 8.642, 6.124], [3.221, 0.674, 7.302], [8.497, 5.821, 9.011], [1.993, 8.897, 6.919], [6.089, 3.212, 6.84], [9.899, 5.328, 16.65], [8.752, 9.887, 7.185], [2.376, 6.126, 6.354], [6.188, 8.374, 7.674], [5.011, 3.895, 5.837], [3.759, 1.755, 9.755], [7.491, 3.413, 16.544], [4.151, 2.633, 11.048], [9.232, 0.253, 5.885], [9.707, 5.43, 10.067], [10.392, 7.048, 16.598], [0.744, 7.982, 7.446], [3.233, 3.182, 7.655], [9.786, 8.64, 7.357], [1.106, 7.675, 8.987], [7.53, 5.58, 7.678], [8.826, 3.444, 6.464], [0.48, 1.343, 7.502], [0.002, 1.269, 5.943], [3.533, 9.895, 5.093], [3.905, 5.495, 16.249], [3.462, 3.5, 6.056], [7.404, 2.807, 5.992], [4.726, 8.61, 7.057], [8.807, 0.345, 8.504], [3.287, 2.171, 5.149], [6.008, 6.77, 14.47], [3.953, 1.818, 8.204], [0.282, 2.468, 12.555], [2.821, 0.724, 5.696], [1.703, 5.3, 12.634], [9.991, 2.781, 5.536], [5.758, 2.65, 11.175], [9.069, 2.975, 8.006], [5.189, 7.375, 13.206], [6.768, 6.92, 7.256], [9.789, 1.638, 8.563], [0.836, 6.633, 6.516], [3.062, 5.499, 11.827], [7.237, 9.408, 7.011], [3.386, 1.769, 12.181], [10.097, 1.764, 10.139], [8.181, 2.049, 12.154], [3.229, 7.18, 5.442], [1.272, 0.677, 5.182], [0.724, 5.219, 9.378], [6.489, 3.848, 13.462], [6.172, 8.57, 9.3], [10.454, 8.739, 16.873], [5.475, 3.716, 18.687], [0.161, 0.525, 19.129], [10.127, 5.349, 23.858], [2.07, 5.355, 23.897], [7.638, 3.607, 22.089], [4.304, 2.029, 18.629], [0.922, 0.1, 23.478], [6.055, 1.147, 13.293], [10.165, 3.599, 21.9], [2.071, 8.848, 23.897], [6.038, 8.69, 16.742], [4.872, 5.361, 23.839], [4.426, 9.005, 18.227], [3.503, 8.854, 22.362], [1.842, 3.804, 19.925], [6.903, 6.898, 16.333], [3.527, 7.177, 18.309], [4.873, 1.86, 23.84], [8.412, 8.992, 20.259], [10.164, 7.101, 21.901], [4.913, 7.106, 21.88], [2.888, 1.906, 20.238], [8.216, 0.204, 18.016], [8.755, 5.357, 22.385], [3.239, 5.348, 20.259], [8.755, 1.857, 22.385], [0.923, 7.102, 23.479], [7.64, 7.109, 22.089], [6.163, 0.109, 23.472], [4.872, 8.858, 23.836], [2.356, 0.325, 16.306], [0.924, 3.6, 23.479], [2.384, 0.101, 22.079], [4.912, 3.604, 21.884], [8.121, 3.455, 18.116], [1.04, 6.663, 17.809], [8.112, 5.26, 20.226], [6.165, 3.608, 23.472], [0.882, 7.011, 15.227], [0.463, 0.979, 16.495], [7.312, 5.359, 23.902], [3.229, 9.03, 16.436], [2.387, 3.604, 22.082], [10.128, 8.857, 23.857], [4.297, 0.156, 13.068], [0.24, 3.317, 18.713], [2.074, 1.85, 23.897], [8.367, 1.845, 20.212], [6.165, 7.108, 23.469], [6.002, 8.803, 19.615], [6.243, 6.437, 18.258], [7.354, 7.223, 19.743], [1.786, 10.372, 20.027], [5.524, 0.351, 18.135], [3.504, 1.853, 22.365], [7.315, 1.86, 23.907], [7.636, 0.11, 22.09], [7.033, 3.389, 19.919], [7.312, 8.86, 23.903], [3.503, 5.356, 22.364], [7.019, 0.109, 19.769], [2.384, 7.104, 22.078], [8.754, 8.859, 22.383], [3.277, 8.859, 20.237], [2.945, 3.72, 18.286], [5.843, 1.739, 20.13], [4.911, 0.107, 21.884], [10.132, 1.851, 23.853], [10.163, 0.097, 21.898], [2.011, 7.06, 19.675], [9.771, 1.739, 17.917], [9.731, 5.199, 18.752], [2.954, 0.106, 18.4], [5.179, 4.774, 14.57], [2.874, 3.802, 16.171], [6.832, 4.804, 16.096], [4.467, 5.389, 18.295], [9.911, 8.446, 13.2], [9.617, 5.012, 14.046], [8.776, 7.376, 15.776], [6.621, 2.1, 16.336], [0.18, 6.437, 13.289], [8.992, 3.069, 15.864], [6.861, 0.126, 16.48], [2.666, 7.104, 16.403], [2.649, 0.624, 14.309], [1.028, 3.598, 15.302], [4.464, 8.752, 13.643], [9.017, 8.264, 11.525], [9.737, 9.09, 18.717], [3.578, 1.87, 16.663], [9.634, 9.105, 15.036], [2.009, 2.627, 13.555], [0.703, 5.48, 20.074], [7.609, 9.564, 11.369], [8.861, 7.118, 18.426], [7.799, 0.205, 12.985], [8.059, 10.235, 14.851]]}, "structure_after_r2SCAN": {"cell_angstrom": [10.5, 10.5, 29.0], "elements": "Si O O O O O Si O O O O O Si Si O Si O O O Si O O O Si O Si Si Si O O Si Si O Si Si Si O O O Si Si O Si O O Si O O O O O Si O Si O O O O Si O Si O Si O O O O O O O O O O O O O O O Hf Hf O O O O O Hf Hf Hf Hf O O O O O O O Hf O Hf Hf O Hf O Hf Hf O O O O O Hf O O O O O O Hf O O O Hf O O Hf Hf O Hf O O Hf O Hf Hf O Hf O O O O O O Hf Hf Sc O Mg Sc O Mg O O O O Sc O Sc Mg O O O Mg Mg O Sc Sc O O O Mg O", "tags": "110111110011111110000100100001110110001000001000001010101010001011100111111222121221212111212211212222212221112112122112121111122212212211122211111111111111111111111111111", "positions_angstrom": [[9.676, 2.569, 11.449], [0.907, 8.325, 19.622], [5.498, 1.942, 7.662], [6.17, 7.436, 11.754], [5.051, 9.806, 11.239], [2.952, 6.369, 10.48], [1.982, 6.267, 9.198], [3.589, 3.235, 14.197], [8.62, 5.064, 6.563], [3.021, 6.167, 7.869], [3.545, 3.967, 11.176], [9.333, 4.03, 10.857], [6.273, 8.819, 10.871], [6.664, 2.42, 12.546], [4.304, 5.955, 12.814], [10.078, 3.964, 15.135], [9.847, 6.541, 11.183], [2.45, 4.68, 5.66], [6.457, 4.384, 7.891], [3.416, 8.642, 6.124], [3.221, 0.674, 7.302], [8.504, 5.792, 9.013], [1.993, 8.897, 6.919], [6.089, 3.212, 6.84], [9.907, 5.052, 16.384], [8.752, 9.887, 7.185], [2.376, 6.126, 6.354], [6.188, 8.374, 7.674], [5.011, 3.895, 5.837], [3.762, 1.691, 9.741], [7.56, 3.123, 16.363], [4.165, 2.496, 11.071], [9.232, 0.253, 5.885], [9.719, 5.385, 10.055], [10.524, 6.774, 16.359], [0.744, 7.982, 7.446], [3.233, 3.182, 7.655], [9.786, 8.64, 7.357], [1.12, 7.658, 8.992], [7.53, 5.58, 7.678], [8.826, 3.444, 6.464], [0.48, 1.343, 7.502], [0.002, 1.269, 5.943], [3.533, 9.895, 5.093], [4.0, 5.158, 16.07], [3.462, 3.5, 6.056], [7.404, 2.807, 5.992], [4.726, 8.61, 7.057], [8.807, 0.345, 8.504], [3.287, 2.171, 5.149], [6.216, 6.528, 14.396], [3.953, 1.818, 8.204], [0.311, 2.308, 12.522], [2.821, 0.724, 5.696], [1.756, 5.347, 12.578], [9.991, 2.781, 5.536], [5.773, 2.526, 11.183], [9.069, 2.975, 8.006], [5.387, 7.163, 13.163], [6.768, 6.92, 7.256], [9.789, 1.638, 8.563], [0.836, 6.633, 6.516], [3.126, 5.411, 11.8], [7.237, 9.408, 7.011], [3.445, 1.516, 12.132], [10.155, 1.732, 10.118], [8.228, 1.935, 12.088], [3.229, 7.18, 5.442], [1.272, 0.677, 5.182], [0.735, 5.192, 9.357], [6.566, 3.638, 13.49], [6.238, 8.49, 9.285], [10.739, 8.445, 16.724], [5.627, 3.414, 18.508], [0.373, 0.245, 18.821], [10.301, 5.0, 23.622], [2.244, 5.006, 23.662], [7.812, 3.258, 21.854], [4.476, 1.724, 18.398], [1.096, -0.25, 23.242], [6.149, 0.956, 13.244], [10.338, 3.249, 21.665], [2.245, 8.499, 23.662], [6.241, 8.377, 16.602], [5.045, 5.012, 23.604], [4.573, 8.617, 18.038], [3.676, 8.504, 22.127], [1.977, 3.45, 19.701], [7.206, 6.629, 16.27], [3.504, 6.854, 18.061], [5.047, 1.511, 23.605], [8.566, 8.638, 20.024], [10.338, 6.752, 21.666], [5.087, 6.756, 21.645], [3.06, 1.56, 19.995], [8.343, -0.113, 17.798], [8.929, 5.007, 22.15], [3.373, 5.015, 20.038], [8.928, 1.508, 22.149], [1.096, 6.752, 23.244], [7.814, 6.759, 21.854], [6.337, -0.24, 23.237], [5.046, 8.509, 23.601], [2.4, -0.093, 16.18], [1.097, 3.251, 23.244], [2.558, -0.248, 21.844], [5.086, 3.255, 21.649], [8.27, 3.088, 17.903], [0.937, 6.262, 17.72], [8.278, 4.947, 19.981], [6.338, 3.258, 23.237], [1.115, 6.65, 15.107], [0.411, 0.514, 16.115], [7.486, 5.009, 23.666], [3.438, 8.709, 16.19], [2.56, 3.255, 21.847], [10.301, 8.508, 23.621], [4.41, -0.072, 13.014], [0.398, 2.999, 18.411], [2.247, 1.501, 23.662], [8.54, 1.501, 19.989], [6.338, 6.759, 23.234], [6.125, 8.506, 19.47], [6.226, 6.198, 18.13], [7.428, 6.9, 19.554], [1.924, 10.021, 19.811], [5.618, 0.0, 17.955], [3.677, 1.504, 22.13], [7.488, 1.511, 23.672], [7.81, -0.239, 21.855], [7.204, 3.061, 19.705], [7.485, 8.511, 23.668], [3.676, 5.007, 22.129], [7.157, -0.219, 19.565], [2.557, 6.754, 21.842], [8.928, 8.51, 22.148], [3.406, 8.49, 20.036], [3.107, 3.418, 18.092], [6.01, 1.418, 19.906], [5.085, -0.242, 21.648], [10.305, 1.501, 23.618], [10.336, -0.252, 21.663], [2.086, 6.712, 19.499], [9.88, 1.416, 17.646], [9.913, 4.886, 18.478], [3.077, -0.328, 18.195], [5.221, 4.579, 14.497], [2.909, 3.499, 16.011], [6.949, 4.567, 16.049], [4.549, 5.067, 18.101], [10.167, 8.473, 13.145], [9.711, 4.745, 13.81], [9.04, 7.217, 15.503], [6.623, 1.841, 16.222], [0.191, 6.338, 13.227], [9.014, 2.771, 15.595], [6.92, -0.165, 16.297], [2.861, 6.8, 16.116], [2.686, 0.263, 14.195], [1.054, 3.27, 15.182], [4.7, 8.56, 13.615], [9.334, 8.334, 11.424], [9.86, 8.784, 18.485], [3.557, 1.508, 16.508], [9.881, 9.141, 14.986], [2.04, 2.211, 13.515], [0.826, 5.093, 19.901], [7.736, 9.416, 11.336], [8.748, 6.837, 18.043], [7.913, 0.067, 12.921], [8.187, 10.061, 14.754]]}, "run_times": ["melt and quench of 2 cells with the learned potential PET-MAD, 64 runs (171 atoms): 2,186 to 6,576 s each on 4 vCPUs (AMD EPYC, Intel Xeon).", "r²SCAN relaxation, 127 runs (171 atoms): 106 to 808 s each on 16 vCPUs (AMD EPYC, Intel Xeon).", "HSE06 single point, 4 runs (171 atoms): 643 to 748 s each on 16 vCPUs (AMD EPYC)."]}